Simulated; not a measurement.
{"material": "HfO2 with C on 1.56% of the anion sites and compensating vacancies on 1.56% of the O sites, stress-free", "series": ["Fluorite oxides with 1 C on anion sites and 1 anion vacancy, in a cell of 32 formula units, stress-free: the host changes", "HfO2 with n C on anion sites and n anion vacancies, in a cell of 32 formula units, stress-free: the number n changes"], "method": "Plane-wave PAW DFT in our DFT code, with static nuclei, in a neutral periodic cell of 32 formula units, Hf32CO62. Structures were searched with the learned potential PET-MAD, which also proposed the steps, and relaxed on r²SCAN+rVV10's forces at the k-point (¼, ¼, ¼). Values in r²SCAN, PBEsol and LDA are each relaxed again in that functional, on its own lattice, and HSE06's are single points on the r²SCAN+rVV10 structures. Energies, gaps and charges are taken on four k-points that include Γ, after a search for lower electronic states, which also tries spin in the main method, and in the others if the gap is narrow. A gap is between the last filled and the first empty level there, a defect's included. The smooth cutoff is centred at 570 eV, or 510 eV in HSE06. The cell's edges are free and its angles held. The polar phase's long axis is a, its polar and spacer layers alternate along b, and its polar axis is c. Space groups are those of the pure oxides. The starting state was tested for a plateau by relaxing its atoms further, towards 0.001 eV/Å, and then its cell if they moved, and any fall of over 0.5 meV per formula unit was kept. The reversed states and any minimum on a route weren't tested so. Coordinations are Hoppe's effective ones, with their weighted bond lengths. The dopants' and vacancies' sites aren't searched again in the reversed state, so it can differ in energy. Uniform reversal is a climbing elastic band on which the rows of anions along c are held in step, as is the ions' net shift along a and b. The atoms are otherwise free. A barrier is its top over the starting state. That top wasn't tested for a second unstable direction, so a lower way may lie beside it. The polarisation is half the charge that a reversal moves along c, by Berry phases. Those phases, and the images' and the reversed state's energies, are at (¼, ¼, ¼). The steepest slope is the field along c at which the band's own path would run downhill throughout. Nothing is relaxed in a field, so it only estimates the intrinsic coercive field. Real films switch by nuclei and moving walls, at lower fields. The free path holds no atoms, and its barrier depends on the cell's size. It was searched with PET-MAD, on which its way between the saddles rests. The other methods have only the saddle that is highest in the main one.", "known_errors": ["The checks against measurements give mean differences, for r²SCAN+rVV10 unless another method is named. Our marks were set beforehand. A value's is in brackets, and changes between compositions or stresses have to be within 50% of their size, with 80% going the right way.", "The polarisation by the tetragonal route, against spontaneous ones inferred from Y-doped HfO2 films: 12% off on 3 values (mark 20%). This met our marks.", "That polarisation, against √3 times the remanent one of (111) HfO2 films with Ce, Y or Zr: 2.1 times as large on 5 values (mark 20%); the changes are 46% off; 2 of 2 go the right way. This missed our marks. A remanent value counts only the part of a film that is polar and switches.", "The steepest slope of a uniform reversal's energy against its polarisation, on the route where it's least, against the coercive fields along c of (111) HfO2 films with Ce, Y or Zr: 7.7 times as large on 5 values (mark 50%). This missed our marks. Films switch by nuclei and moving walls.", "Barriers have no measured values. Other dopants weren't checked, nor the effects of vacancies or strain.", "VASP's r²SCAN+rVV10 differs by 4% on 22 barriers (of 74 meV per formula unit on average).", "In undoped crystals, on 24 barriers (of 106 meV per formula unit on average), the differences from the RPA are 5% for r²SCAN+rVV10, 7% for r²SCAN, 5% for PBEsol, 9% for LDA and 12% for HSE06.", "The free path is searched twice, the second time harder, and the lower sound one is kept. ", "Our DFT code warns that the Berry phases' mesh is coarse, but 2×2×4 k-points changed 15 polarisations by 0.3% at most.", "Another quasi-random arrangement of the dopants changed 48 uniform barriers by 11% on average, and 37 meV per formula unit at most."], "starting_state": {"r²SCAN+rVV10": {"a_b_c_A": [5.21, 5.038, 5.064], "volume_per_cation_site_A3": 33.23, "by_element": {"Hf": {"coordination": 6.7, "bond_A": 2.132, "bader_charge_e": 2.71}, "O": {"coordination": 3.4, "bond_A": 2.13, "bader_charge_e": -1.37}, "C": {"coordination": 3.9, "bond_A": 2.18, "bader_charge_e": -2.04}}, "mean_anion_shifts_from_fluorite_A": {"tetragonal_along_a": 0.327, "polar_along_c": 0.253, "antipolar_along_c": 0.25}}, "gap_eV": {"r²SCAN+rVV10": 3.01, "HSE06": 3.82}}, "uniform_reversal": {"by the tetragonal structure": {"motion": "The threefold oxygens go back through their fluorite sites, and the same layers end polar.", "barrier_meV_per_formula_unit": {"r²SCAN+rVV10": 50.2, "r²SCAN": 51.7, "PBEsol": 47.3, "LDA": 43.5, "HSE06": 47.4}, "polarisation_uC_per_cm2": {"r²SCAN+rVV10": 47.9, "r²SCAN": 46.2, "PBEsol": 48.3, "LDA": 50.5}, "steepest_slope_as_a_field_there_and_back_MV_per_cm": {"r²SCAN+rVV10": [13.1], "r²SCAN": [13.0], "PBEsol": [13.0, 12.3], "LDA": [12.2, 12.4]}, "reversed_state's_energy_meV_per_formula_unit": {"r²SCAN+rVV10": 0.0, "r²SCAN": 0.0, "PBEsol": 0.0, "LDA": 0.0}, "r²SCAN+rVV10": {"tetragonal_minimum": "yes", "anions'_mean_travel_against_the_cations_A": 0.507, "effective_charge_of_an_anion_over_that_travel_e": -1.99, "images": {"charge_switched_uC_per_cm2": [0.0, 6.4, 12.9, 20.7, 31.7, 38.3, 47.6, 57.3, 64.1, 75.0, 82.7, 89.4, 95.9], "energy_meV_per_formula_unit": [0.0, 7.5, 24.6, 42.7, 49.8, 48.2, 45.9, 48.6, 50.3, 42.4, 24.4, 7.4, 0.0], "largest_force_left_eV_per_A": 0.04}}, "top": {"r²SCAN+rVV10": {"a_b_c_A": [5.174, 5.063, 5.067], "volume_per_cation_site_A3": 33.18, "by_element": {"Hf": {"coordination": 6.4, "bond_A": 2.13, "bader_charge_e": 2.72}, "O": {"coordination": 3.3, "bond_A": 2.129, "bader_charge_e": -1.37}, "C": {"coordination": 4.0, "bond_A": 2.153, "bader_charge_e": -2.02}}, "mean_anion_shifts_from_fluorite_A": {"tetragonal_along_a": 0.274, "polar_along_c": -0.08, "antipolar_along_c": -0.062}}, "gap_eV": {"r²SCAN+rVV10": 3.45, "HSE06": 4.28}}}, "with the layers changing roles": {"motion": "The spacer layers turn polar as the polar ones turn into spacers. Halfway is the Pbcn structure, or the tetragonal one where the antipolar shift vanishes.", "barrier_meV_per_formula_unit": {"r²SCAN+rVV10": 94.4, "r²SCAN": 68.3, "PBEsol": 92.0, "HSE06": 56.7}, "HSE06_along_the_band": {"about": "The r²SCAN+rVV10 top is image 8, where the start is 0. HSE06 was run on each inner image whose r²SCAN+rVV10 energy over the start is positive and exceeds 80% of HSE06's at that top, and its highest counts as its top. Its own path wasn't relaxed.", "energy_by_image_meV_per_formula_unit": {"2": 32.4, "3": 51.0, "4": 47.4, "5": 40.1, "6": 31.9, "7": 40.4, "8": 53.0, "9": 56.7, "10": 42.3}}, "another_way": "In r²SCAN+rVV10 this band keeps an antipolar shift halfway, as the Pbcn structure does. A second band to the same state, begun by the tetragonal structure, has a barrier of 60.9 meV per formula unit. So this route's other values aren't for the lowest way to that state.", "polarisation_uC_per_cm2": {"r²SCAN+rVV10": 49.4, "r²SCAN": 47.7, "PBEsol": 49.9, "LDA": 52.2}, "steepest_slope_as_a_field_there_and_back_MV_per_cm": {"r²SCAN+rVV10": [15.2, 15.2], "r²SCAN": [12.3, 12.0], "PBEsol": [14.4, 14.4]}, "reversed_state's_energy_meV_per_formula_unit": {"r²SCAN+rVV10": 13.7, "r²SCAN": 12.6, "PBEsol": 12.9, "LDA": 15.0}, "no_field": "In LDA the band takes another way, or is too irregular for one.", "antipolar_shift_near_halfway_A": {"r²SCAN+rVV10": 0.34, "r²SCAN": 0.34, "PBEsol": 0.34, "LDA": 0.01}, "r²SCAN+rVV10": {"anions'_mean_travel_against_the_cations_A": 0.527, "effective_charge_of_an_anion_over_that_travel_e": -1.98, "images": {"charge_switched_uC_per_cm2": [0.0, 10.4, 22.4, 34.3, 45.8, 48.3, 50.2, 53.3, 58.3, 67.9, 78.1, 89.1, 98.9], "energy_meV_per_formula_unit": [0.0, 14.3, 49.8, 81.4, 92.8, 91.7, 90.5, 92.0, 94.6, 86.8, 60.5, 27.2, 13.7], "largest_force_left_eV_per_A": 0.06}}, "top": {"r²SCAN+rVV10": {"a_b_c_A": [5.486, 5.011, 5.131], "volume_per_cation_site_A3": 35.26, "by_element": {"Hf": {"coordination": 5.7, "bond_A": 2.087, "bader_charge_e": 2.72}, "O": {"coordination": 2.9, "bond_A": 2.085, "bader_charge_e": -1.37}, "C": {"coordination": 4.0, "bond_A": 2.189, "bader_charge_e": -2.07}}, "mean_anion_shifts_from_fluorite_A": {"tetragonal_along_a": 0.469, "polar_along_c": -0.062, "antipolar_along_c": 0.306}}, "gap_eV": {"r²SCAN+rVV10": 2.72, "HSE06": 3.49}}}, "across the cation planes": {"motion": "The threefold oxygens go on through a plane of cations, by the Pbcm structure. That moves charge the opposite way to the other two routes.", "barrier_meV_per_formula_unit": {"r²SCAN+rVV10": 189.6, "r²SCAN": 201.2, "PBEsol": 188.3, "LDA": 186.4, "HSE06": 218.9}, "polarisation_uC_per_cm2": {"r²SCAN+rVV10": 74.1, "r²SCAN": 75.1, "PBEsol": 73.8, "LDA": 73.7}, "steepest_slope_as_a_field_there_and_back_MV_per_cm": {"r²SCAN+rVV10": [18.8, 18.8], "r²SCAN": [19.6, 19.6], "PBEsol": [18.8, 18.8], "LDA": [19.5, 19.5]}, "reversed_state's_energy_meV_per_formula_unit": {"r²SCAN+rVV10": 0.1, "r²SCAN": 0.1, "PBEsol": 0.2, "LDA": 0.2}, "r²SCAN+rVV10": {"anions'_mean_travel_against_the_cations_A": 0.739, "effective_charge_of_an_anion_over_that_travel_e": -2.11, "images": {"charge_switched_uC_per_cm2": [0.0, 8.8, 20.2, 35.0, 53.3, 74.1, 94.7, 112.9, 127.8, 139.3, 148.2], "energy_meV_per_formula_unit": [0.0, 13.1, 53.2, 109.7, 164.7, 189.3, 165.3, 110.8, 54.1, 13.6, 0.1], "largest_force_left_eV_per_A": 0.05}}, "top": {"r²SCAN+rVV10": {"a_b_c_A": [5.26, 4.998, 4.956], "volume_per_cation_site_A3": 32.57, "by_element": {"Hf": {"coordination": 6.1, "bond_A": 2.115, "bader_charge_e": 2.7}, "O": {"coordination": 3.1, "bond_A": 2.103, "bader_charge_e": -1.36}, "C": {"coordination": 2.3, "bond_A": 2.082, "bader_charge_e": -1.94}}, "mean_anion_shifts_from_fluorite_A": {"tetragonal_along_a": 0.355, "polar_along_c": 0.61, "antipolar_along_c": 0.61}}, "gap_eV": {"r²SCAN+rVV10": 2.1, "HSE06": 2.71}}}}, "easiest_uniform_route": {"r²SCAN+rVV10": "by the tetragonal structure", "r²SCAN": "by the tetragonal structure", "PBEsol": "by the tetragonal structure", "HSE06": "by the tetragonal structure", "note": "r²SCAN+rVV10 counts the second band with the layers changing roles. The other methods have only the first bands."}, "lowest_free_path_found": {"search": "PET-MAD relaxed 14 paths, towards 3 reversed states. The one that was kept, by its r²SCAN+rVV10 top, began as the route by the tetragonal structure, taken as a moving front. It has 2 high summits in PET-MAD, of which r²SCAN+rVV10 refined 2. No path began from the second, lower band with the layers changing roles, which might have led to a lower one.", "barrier_meV_per_formula_unit": {"r²SCAN+rVV10": 47.5, "PBEsol": 43.5, "LDA": 41.3, "HSE06": 44.7}, "r²SCAN+rVV10": {"barrier_eV_per_cell": 1.52, "barrier_over_the_lowest_uniform_one": 0.95, "rows_of_oxygen_at_the_top": {"under a fifth of the way": 0, "on their way": 7, "over four fifths of the way": 1}}, "top": {"r²SCAN+rVV10": {"a_b_c_A": [5.173, 5.065, 5.072], "volume_per_cation_site_A3": 33.22, "by_element": {"Hf": {"coordination": 6.4, "bond_A": 2.129, "bader_charge_e": 2.72}, "O": {"coordination": 3.3, "bond_A": 2.13, "bader_charge_e": -1.37}, "C": {"coordination": 4.0, "bond_A": 2.15, "bader_charge_e": -2.01}}, "mean_anion_shifts_from_fluorite_A": {"tetragonal_along_a": 0.279, "polar_along_c": -0.076, "antipolar_along_c": -0.062}}, "gap_eV": {"r²SCAN+rVV10": 3.48, "HSE06": 4.32}}}, "changes": {"from": "HfO2, stress-free", "the barrier to uniform reversal by the tetragonal structure, in meV per formula unit": {"r²SCAN+rVV10": -35.4, "r²SCAN": -32.9, "PBEsol": -32.5, "LDA": -35.4, "HSE06": -32.8, "methods_agree_on_the_sign": "yes"}, "the barrier to uniform reversal with the layers changing roles, in meV per formula unit": {"r²SCAN+rVV10": 1.6, "r²SCAN": 2.8, "PBEsol": 1.7, "HSE06": 4.7, "methods_agree_on_the_sign": "too close to tell among these, but there is no value in LDA"}, "the barrier to uniform reversal across the cation planes, in meV per formula unit": {"r²SCAN+rVV10": 21.9, "r²SCAN": 19.2, "PBEsol": 17.8, "LDA": 20.2, "HSE06": 18.8, "methods_agree_on_the_sign": "yes"}, "the barrier on the lowest free path found, in meV per formula unit": {"methods_agree_on_the_sign": "yes among these, but there is no value in r²SCAN", "note": "The two paths lead to different reversed states, by different routes, which the methods can rank differently."}, "the polarisation that reverses by the tetragonal structure, in μC/cm²": {"r²SCAN+rVV10": -6.0, "r²SCAN": -6.0, "PBEsol": -6.1, "LDA": -6.4, "methods_agree_on_the_sign": "yes"}, "the polarisation that reverses across the cation planes, in μC/cm²": {"r²SCAN+rVV10": 5.9, "r²SCAN": 5.8, "PBEsol": 6.1, "LDA": 6.3, "methods_agree_on_the_sign": "yes"}}, "r²SCAN+rVV10_structure_at_the_top_by_the_tetragonal_structure": {"cell_A": [[10.348, 0.0, 0.0], [0.0, 10.126, 0.0], [0.0, 0.0, 10.134]], "fractional_positions": {"Hf": "0.9940 0.0007 0.0218; 0.0006 0.0053 0.5201; 0.0062 0.2524 0.2721; 0.0094 0.2422 0.7727; 0.9861 0.5026 0.0291; 0.9943 0.5050 0.5286; 0.0075 0.7489 0.2797; 0.0101 0.7451 0.7745; 0.2544 0.0019 0.2639; 0.2530 0.9991 0.7697; 0.2641 0.2552 0.0303; 0.2486 0.2541 0.5178; 0.2665 0.4920 0.2633; 0.2494 0.4921 0.7757; 0.2385 0.7413 0.0266; 0.2425 0.7410 0.5187; 0.4924 0.9947 0.0142; 0.4908 0.9962 0.5185; 0.4936 0.2428 0.2794; 0.5004 0.2459 0.7721; 0.4869 0.5135 0.0122; 0.4950 0.5021 0.5246; 0.5063 0.7440 0.2730; 0.4991 0.7505 0.7635; 0.7526 0.0103 0.2744; 0.7532 0.9987 0.7684; 0.7558 0.2445 0.0124; 0.7447 0.2495 0.5219; 0.7590 0.5107 0.2800; 0.7487 0.5030 0.7748; 0.7440 0.7518 0.0201; 0.7464 0.7526 0.5252", "O": "0.1517 0.1165 0.1316; 0.1032 0.1171 0.3829; 0.1524 0.1153 0.6326; 0.0964 0.0938 0.8742; 0.0999 0.3668 0.1302; 0.1565 0.3658 0.3795; 0.0936 0.3651 0.6328; 0.1598 0.3468 0.8795; 0.1425 0.6136 0.1493; 0.1014 0.6233 0.4032; 0.1468 0.6159 0.6470; 0.0982 0.6048 0.8952; 0.0870 0.8601 0.1286; 0.1597 0.8636 0.3786; 0.0923 0.8620 0.6283; 0.1619 0.8494 0.8736; 0.4042 0.1112 0.1541; 0.3535 0.1248 0.3967; 0.4015 0.1224 0.6491; 0.3521 0.1286 0.8973; 0.4017 0.3693 0.4100; 0.3438 0.3756 0.6428; 0.4039 0.3869 0.8773; 0.3918 0.6453 0.1396; 0.3577 0.6235 0.3924; 0.3947 0.6265 0.6437; 0.3505 0.6275 0.8948; 0.3340 0.8870 0.1179; 0.4071 0.8810 0.3756; 0.3442 0.8769 0.6275; 0.4065 0.8873 0.8716; 0.6529 0.1556 0.1618; 0.6072 0.1158 0.4097; 0.6522 0.1314 0.6589; 0.6028 0.1325 0.9083; 0.6528 0.3638 0.3675; 0.5955 0.3716 0.6399; 0.6492 0.3852 0.9106; 0.6423 0.6057 0.1391; 0.6069 0.6174 0.3950; 0.6460 0.6233 0.6429; 0.6034 0.6357 0.8879; 0.5901 0.8665 0.1353; 0.6581 0.8655 0.3826; 0.5987 0.8732 0.6369; 0.6520 0.8802 0.8906; 0.9031 0.1392 0.1368; 0.8542 0.1416 0.3887; 0.9003 0.1374 0.6356; 0.8548 0.1227 0.8895; 0.8310 0.3908 0.1329; 0.9085 0.3935 0.3802; 0.8395 0.3914 0.6306; 0.9035 0.3721 0.8871; 0.8928 0.6384 0.1499; 0.8562 0.6397 0.3998; 0.8945 0.6339 0.6501; 0.8496 0.6208 0.9028; 0.8334 0.8982 0.1268; 0.9082 0.8944 0.3764; 0.8460 0.8906 0.6292; 0.9032 0.8713 0.8863", "C": "0.3912 0.3761 0.1445"}}, "notes_on_the_results": {"doubts": ["In LDA the band with the layers changing roles settled on another way than in r²SCAN+rVV10, so its top (55.4 meV per formula unit) isn't counted as this route's barrier.", "In r²SCAN no saddle was found near the free path's top, so it has no value there."]}, "run_times": ["tighter r²SCAN+rVV10 relaxations of the phases in our DFT code, 6 runs (95 atoms): 82 to 260 s each on 8 vCPUs (AMD EPYC 9755).", "one route's r²SCAN+rVV10 relaxations and elastic bands in our DFT code, with starts and steps from PET-MAD, 4 runs (95 atoms): 914 to 1,992 s each on 8 vCPUs (AMD EPYC 9755).", "a search for paths with PET-MAD, and its r²SCAN+rVV10 saddles in our DFT code, 2 runs (95 atoms): 1,196 to 1,536 s each on 16 vCPUs (Intel Xeon 6975P-C).", "r²SCAN+rVV10 single points in our DFT code, with a search for lower electronic states and Bader charges (95 atoms): 2,649 s on 8 vCPUs (AMD EPYC 9755).", "the phases, bands and saddle relaxed again in r²SCAN, in our DFT code, with steps from PET-MAD (95 atoms): 3,400 s on 8 vCPUs (AMD EPYC 9755).", "tighter r²SCAN relaxations of the phases in our DFT code (95 atoms): 403 s on 8 vCPUs (AMD EPYC 9755).", "r²SCAN single points in our DFT code, with a search for lower electronic states (95 atoms): 1,125 s on 8 vCPUs (Intel Xeon 6975P-C).", "the phases, bands and saddle relaxed again in PBEsol, in our DFT code, with steps from PET-MAD (95 atoms): 2,115 s on 8 vCPUs (AMD EPYC 9755).", "tighter PBEsol relaxations of the phases in our DFT code (95 atoms): 258 s on 8 vCPUs (AMD EPYC 9755).", "PBEsol single points in our DFT code, with a search for lower electronic states (95 atoms): 268 s on 8 vCPUs (AMD EPYC 9755).", "the phases, bands and saddle relaxed again in LDA, in our DFT code, with steps from PET-MAD (95 atoms): 3,647 s on 8 vCPUs (AMD EPYC 9755).", "tighter LDA relaxations of the phases in our DFT code (95 atoms): 183 s on 8 vCPUs (AMD EPYC 9755).", "LDA single points in our DFT code, with a search for lower electronic states (95 atoms): 229 s on 8 vCPUs (AMD EPYC 9755).", "HSE06 single points in our DFT code, with a search for lower electronic states, 2 runs (95 atoms): 79 s each on one H100.", "r²SCAN+rVV10 single points in our DFT code, with a search for lower electronic states and Berry phases (95 atoms): 3,435 s on 8 vCPUs (AMD EPYC 9755).", "r²SCAN single points in our DFT code, with a search for lower electronic states and Berry phases (95 atoms): 2,944 s on 8 vCPUs (AMD EPYC 9755).", "PBEsol single points in our DFT code, with a search for lower electronic states and Berry phases (95 atoms): 769 s on 8 vCPUs (AMD EPYC 9755).", "LDA single points in our DFT code, with a search for lower electronic states and Berry phases (95 atoms): 719 s on 8 vCPUs (AMD EPYC 9755).", "r²SCAN+rVV10 single points in our DFT code, with a search for lower electronic states (95 atoms): 260 s on 8 vCPUs (AMD EPYC 9755)."]}